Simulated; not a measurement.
{"formula": "Hf2N2S", "space_group": "P-3m1", "property": "effective masses", "method": {"name": "r²SCAN without spin–orbit coupling or phonons, as the bare bands' conductivity masses, averaged over each edge's carriers at 300 K", "program": "The DFT code and BoltzTraP2 26.3.1", "known_error": "In our tests against HSE06 with spin–orbit coupling, r²SCAN's mean masses were 8% off for the electrons of 12 semiconductors and 13% off for the holes of nine, which were mostly too light."}, "notes": ["A carrier's mass is the harmonic mean over directions.", "The distance to the next band is the least at one k-point, among the states within 0.1 eV of the edge.", "The remaining notes are on the crystal's structure and ground state.", "A real form can lie above another if it is made at high pressure or temperature. DFT can also misrank two forms, as r²SCAN puts rutile above anatase, and hcp Co above bcc.", "The gap in r²SCAN is typically 20 to 30% too narrow, by our tests."], "caution": "The crystal's structure or ground state is in some doubt; see the notes after the results.", "values": {"electron_mass_mₑ": 0.45, "electron_masses_by_direction_mₑ": {"in the ab plane": 0.37, "along c": 0.78}, "electron_density_of_states_mass_mₑ": 0.74, "effective_density_of_conduction_states_at_300_K_per_cm3": 1.6e+19, "conduction_bottom_at": "K", "distance_to_the_next_conduction_band_eV": 2.06, "hole_mass_mₑ": 0.48, "hole_masses_by_direction_mₑ": {"in the ab plane": 0.59, "along c": 0.35}, "hole_density_of_states_mass_mₑ": 0.47, "effective_density_of_valence_states_at_300_K_per_cm3": 8.1e+18, "valence_top_at": "Γ", "distance_to_the_next_valence_band_eV": 0.89}, "structure": {"cell": {"a": 3.579, "c": 6.418}, "sites": [["Hf", "2d", "1/3", "2/3", 0.2966], ["N", "2d", "1/3", "2/3", 0.6342], ["S", "1a", 0, 0, 0]], "relaxed_in": "r²SCAN", "starting_structure": "a calculated one from the Materials Project"}, "ground_state": {"method": "r²SCAN", "program": "dft", "energy_above_hull_meV_per_atom": 15, "magnetic_order": "none"}, "notes_on_the_results": {"notes": ["The remaining notes are on the crystal's structure and ground state.", "The crystal lies 15 meV per atom above another structure of this formula, one built by analogy with a form of Zr₂N₂S, in space group P6_3/mmc."]}, "run_times": {"this_property": ["r²SCAN single point with band energies, 5 runs (5 atoms, 196 k-points): from 3 s (bands at 101 k-points) to 7 s (bands at 320 k-points) on 4 vCPUs (AMD EPYC), summing to 25 s.", "BoltzTraP2, band interpolation and Boltzmann transport (5 atoms, 2 bands, 414 irreducible k-points): 7 s on 4 vCPUs (AMD EPYC).", "Together these used 2.1 vCPU-minutes."]}}